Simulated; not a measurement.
{"reaction": "[Cu(H₂O)₄]⁺ + C₄H₅NO₄²⁻ ⇌ [Cu(C₄H₅NO₄)(H₂O)]⁻ + 3 H₂O", "what": "Binding of C₄H₅NO₄²⁻, to give Cu(I) with 1 × L-aspartate, at a net charge of −1", "ligand": {"name": "L-aspartate", "as_a_neutral_molecule": "C₄H₇NO₄", "SMILES_without_its_movable_protons,_and_with_its_donors_numbered": "[NH2:1][C@@H](CC([O-:4])=[O:5])C([O-:2])=[O:3]"}, "about": "An equilibrium in water at 25 °C and infinite dilution, of the sort that decides what wet etches, cleans and polishes dissolve and keep in solution. A complex here has one central atom, and is given in its lowest form found, with whatever number of bound waters that has. Ions and ligands are crossed to fill series, so many of these species would really precipitate, polymerise or react further, or form too slowly to be seen, and none of that is considered.", "series": ["Binding of C₄H₅NO₄²⁻, to give M(I) with 1 × L-aspartate, at a net charge of −1", "Binding of L, with a charge of −2, to give Cu(I) with 1 × L, at a net charge of −1", "Binding of C₄H₅NO₄²⁻, to give Cu(I) with n × L-aspartate, at a net charge of +1 − 2n"], "method": {"solvent": "There are two models of the water, both inside a continuum. The fuller one gives each solute 12 explicit outer waters, beyond any that are bound to its centre. The other has no outer waters. The continuum has no hydrogen bonds, and hydrates small or highly charged ions too weakly, so without outer waters a reaction that neutralises charge is often too favourable by many powers of ten.", "structures": "The learned potential OrbMol-v2, with a cheap continuum and corrections from DFT, searched the number of bound waters, the donors, the protons' places, the shape and the conformation. The lowest forms were then relaxed in B3LYP-D4 by PySCF, in C-PCM water with SMD's radii, with def2-SVP on H to F, def2-TZVP on heavier atoms (less the main groups' f functions), and diffuse functions on N, chalcogens and halogens. They were ranked by their free energy in ωB97M-V, the main method, less 8 kJ/mol for each bound water, which is our estimate of its gain from outer waters. The lowest was given outer waters, as were any close second and any likely form with one or two more bound waters, which may last only among outer ones. The lowest of those was then taken, by that method and the potential's vibrations, or by DFT's own where those were in doubt. It's used in every method. The model with no outer waters uses the form from which that cluster was begun, which needn't be its own lowest. Except under its clusters, a species is described below as it is with no outer waters.", "outer_waters": "The learned potential searched about 250 arrangements of the outer waters on that form, and B3LYP-D4 relaxed the whole of the likeliest cluster in which the solute keeps its protons and ligands. Its vibrations are from one-sided differences of DFT's forces, less the potential's estimate of their anharmonic error. A solute X has the chemical potential of X(H₂O)₁₂, less that of (H₂O)₁₂ at a twelfth of the liquid's concentration. One minimum so stands for the liquid's many arrangements. Bound waters may come off as it relaxes, which leaves more than 12 outer ones, and those further ones are subtracted at water's own chemical potential. The solute's conformation isn't searched again among the waters, so it may keep an inner hydrogen bond that they would really open. A free ligand, or an ion with only water's ligands, usually has the mean of two or three independent searches. Any CCSD(T) value with outer waters is ωB97M-V's, plus what CCSD(T) changes in the reaction without them, in which each proton is for this counted as H₃O⁺ less H₂O. There is none if a species has another form among the waters.", "free_energies": "All methods share the terms for nuclear motion: a rigid rotor with B3LYP-D4's unscaled harmonic vibrations, from differences of its forces, with Grimme's free-rotor entropy for modes under about 100 cm⁻¹. Small imaginary wavenumbers, which waters' nearly free turns often give, count as real. The terms include the spin's multiplicity and the symmetry number, which for a complex and its clusters is that of its donors on the nearest ideal polyhedron, halved if it's chiral and its ligand isn't. A linear complex has the whole molecule's, if that is larger. Other forms, conformers and orbital degeneracy aren't counted. Solutes are at 1 mol/L, and water is the pure liquid.", "energies": "Final energies are single points by PySCF, in the def2-TZVPD basis with density fitting, in SMD's continuum of water at 25 °C, with SMD18's radii for Br and I and at least 2 Å for each metal. Elements past Kr have def2's scalar-relativistic core potentials, and there is no other relativity, no spin–orbit coupling and no counterpoise correction. The second continuum is C-PCM, with 1.2 times the van der Waals radii (1.32 Å for H, and at least 2.4 Å for metals) and no surface tensions. The values in a vacuum are on the same structures. There most ions with two or more negative charges don't bind their last electrons, which only the basis holds in. CCSD(T) is a composite estimate of its basis limit in a vacuum, with ωB97M-V's solvation energy added: Hartree–Fock in quadruple zeta, MP2's correlation extrapolated from triple and quadruple zeta (both by PySCF), and Psi4's DLPNO-CCSD(T) less its local MP2 in triple zeta, with its normal cut-offs, but for a tight one on pairs and looser ones on triples. The bases are jun-cc-pV(n+d)Z for H, B to F and Al to Cl, cc-pwCVnZ for the d block, and aug-cc-pwCVnZ less its highest diffuse shell for the heavier p block, with core potentials from Cu on. The d block's outer cores and the heavier p block's d shells are correlated, and other cores are frozen. On 14 small reactions of ours, the local approximation was 0.014 eV (0.6% of their mean size) from canonical CCSD(T) on average, and at most 0.04 eV (3%), and bound every complex a little too weakly.", "water": "With outer waters, a water molecule's chemical potential is the step from (H₂O)₁₂ to (H₂O)₁₃, by the means of about 16 searches of each. Without them, it's that of one molecule in the continuum, at 55.34 mol/L.", "properties": "Charges, spins and Wiberg's bond orders are of ωB97M-V's orbitals in SMD, in intrinsic atomic orbitals that are built on the free atoms' Hartree–Fock orbitals. The frontier levels are that calculation's too, where the lowest empty one is often a diffuse state, and the dipole is about the centre of mass.", "tests": "Of 464 species that were searched again with twice the starts, 13 came out over 14 kJ/mol lower with outer waters, which is 2.5 powers of ten in a constant, and 13 as much higher. The largest fall was 25 kJ/mol. Of 925 searches of outer waters on ions that had several, 1 ended over 25 kJ/mol above their middle one, or the lower of two. Such a stray is left out, but wouldn't be noticed in a complex with a ligand, which nearly always has only one. In 189 reactions with no outer waters, ωB97M-V/def2-QZVPPD was 2.9 kJ/mol from the main method on average (4.2% of their free energies' mean size). In 189 reactions with no outer waters, ωB97M-V by Psi4 was 0.9 kJ/mol from the main method on average (1.3% of their free energies' mean size).", "runs": "The runs below include those on rival forms, whose warnings needn't apply to the forms that are used."}, "results": [{"model": "with 12 outer waters", "equation": "[Cu(H₂O)₄]⁺ + C₄H₅NO₄²⁻ ⇌ [Cu(C₄H₅NO₄)(H₂O)]⁻ + 3 H₂O", "known_error": "Against 553 binding constants that were measured, or follow from measured constants, ωB97M-V's values with 12 outer waters were 2.5 powers of ten off on average (50% of their mean size), with a mean error of +1.8. The other methods' average misses were: PBE0-D3(BJ) 3.3, r²SCAN-D4 2.9, CCSD(T) 2.5 (on 131). Between like-charged cases that differ only in the ion or the ligand, the 2741 changes were off by 67% of their measured mean size, and 92% of the 1754 of a power of ten or more had the right sign. Within one oxidation state, the 2708 changes were off by 67% of their measured mean size, and 92% of the 1736 of a power of ten or more had the right sign. The check of ωB97M-V, whose marks were 2 powers of ten, 50% and 85%, was missed. For the 80 with a ligand that we class, like this one, as binding by three or more donors, the mean error was +6.2, with a standard deviation of 4.0. For the 7 with this case's charges, the mean error was +0.3, with a standard deviation of 2.8. For the 5 with this ion, the mean error was −1.1, with a standard deviation of 1.3. Too few have this ligand to give an error for those.", "scatter": "Independent searches of one solute's outer waters scatter by about 6 kJ/mol, which here is a standard deviation of about 1.4 in the value.", "log₁₀ K of binding": {"ωB97M-V": 9.0, "PBE0-D3(BJ)": 10.9, "r²SCAN-D4": 11.9, "CCSD(T)": 12.1}, "agreement": "The 4 methods agree in sign, and span 3.1, or 34% of ωB97M-V's value. They share the structures and the model of the water, whose errors aren't in that spread."}, {"model": "with no outer waters", "equation": "[Cu(H₂O)₄]⁺ + C₄H₅NO₄²⁻ ⇌ [Cu(C₄H₅NO₄)(H₂O)]⁻ + 3 H₂O", "known_error": "Against 553 binding constants that were measured, or follow from measured constants, ωB97M-V's values with no outer waters were 9.3 powers of ten off on average (185% of their mean size), with a mean error of +9.3. The other methods' average misses were: PBE0-D3(BJ) 10.0, r²SCAN-D4 10.1, LC-ωPBE-D3(BJ) 10.4, CCSD(T) 9.1 (on 188). Between like-charged cases that differ only in the ion or the ligand, the 2741 changes were off by 121% of their measured mean size, and 93% of the 1754 of a power of ten or more had the right sign. Within one oxidation state, the 2708 changes were off by 120% of their measured mean size, and 93% of the 1736 of a power of ten or more had the right sign. The check of ωB97M-V, whose marks were 2 powers of ten, 50% and 85%, was missed. For the 80 with a ligand that we class, like this one, as binding by three or more donors, the mean error was +16.8, with a standard deviation of 9.9. For the 7 with this case's charges, the mean error was +9.1, with a standard deviation of 3.3. For the 5 with this ion, the mean error was +1.9, with a standard deviation of 2.8. Too few have this ligand to give an error for those.", "log₁₀ K of binding": {"ωB97M-V": 12.8, "PBE0-D3(BJ)": 13.6, "r²SCAN-D4": 14.8, "LC-ωPBE-D3(BJ)": 15.0, "CCSD(T)": 16.0}, "agreement": "The 5 methods agree in sign, and span 3.2, or 25% of ωB97M-V's value. They share the structures and the model of the water, whose errors aren't in that spread.", "in_another_continuum": {"ωB97M-V in C-PCM": 14.5}}], "free_energy's_parts_kJ_per_mol": {"ωB97M-V energy in a vacuum": -663.7, "ωB97M-V SMD solvation": 608.8, "B3LYP-D4 nuclear motion, with spin and symmetry": -18.2, "total with no outer waters": -73.1, "ωB97M-V change to the model with outer waters": 22.0, "total with 12 outer waters": -51.1}, "species": [{"species": "[Cu(H₂O)₄]⁺", "spin": "singlet", "coordination_number": 4, "shape": "tetrahedral", "bonds_to_the_centre": [{"donor": "H₂O", "B3LYP-D4_lengths_Å": [2.13, 2.135, 2.158, 2.171], "ωB97M-V_bond_orders": [0.12, 0.11, 0.1, 0.1]}], "ωB97M-V_charges_e": {"Cu": 0.76, "H₂O, on average": 0.06}, "most_positive_proton": {"on": "O", "ωB97M-V_charge_e": 0.43, "B3LYP-D4_bond_length_Å": 0.97}, "ωB97M-V_levels_eV": {"highest filled": -8.526, "lowest empty": 0.333}, "ωB97M-V_dipole_D": 4.19, "ωB97M-V_SMD_solvation_energy_kJ_per_mol": -285.2, "CCSD_T1_diagnostic": 0.0129, "B3LYP-D4_zero_point_energy_kJ_per_mol": 247.7, "B3LYP-D4_symmetric_stretch_of_the_bonds_to_the_centre_cm⁻¹": 277, "symmetry_number": 12, "searched": {"relaxations by the learned potential": 264, "constitutions ranked by DFT": 9, "forms that DFT began to relax": 6}, "other_forms": [{"form": "[Cu(H₂O)₃]⁺", "spin": "singlet", "shape": "T-shaped", "donors": {"H₂O": 3}, "free_energy_above_it_with_no_outer_waters_kJ_per_mol": {"ωB97M-V": -3.2, "PBE0-D3(BJ)": -3.8, "r²SCAN-D4": -4.4, "LC-ωPBE-D3(BJ)": -6.5}}, {"form": "[Cu(H₂O)₂]⁺", "spin": "singlet", "shape": "linear", "donors": {"H₂O": 2}, "free_energy_above_it_with_no_outer_waters_kJ_per_mol": {"ωB97M-V": -0.9, "PBE0-D3(BJ)": -2.3, "r²SCAN-D4": 0.8, "LC-ωPBE-D3(BJ)": -6.2}}], "forms_compared_with_outer_waters": {"about": "Each is from its own search, and as DFT left it. Their free energies are by ωB97M-V and the learned potential's vibrations, and are unsure by about 10 kJ/mol. ", "forms": [{"form": "[Cu(H₂O)₄]⁺", "spin": "singlet", "shape": "tetrahedral", "donors": {"H₂O": 4}, "free_energy_kJ_per_mol": 0}, {"form": "[Cu(H₂O)₃]⁺", "spin": "singlet", "shape": "trigonal planar", "donors": {"H₂O": 3}, "free_energy_kJ_per_mol": 6}]}, "its_clusters_with_outer_waters": [{"hydrogen_bonds_given_to_the_outer_waters": 8, "hydrogen_bonds_taken_from_them": 4, "ωB97M-V_charge_on_them_e": 0.31, "B3LYP-D4_bonds_to_the_centre_Å": {"H₂O": [2.062, 2.175, 2.176, 2.201]}, "ωB97M-V_chemical_potential_less_that_with_no_outer_waters_kJ_per_mol": -1.8}, {"hydrogen_bonds_given_to_the_outer_waters": 8, "hydrogen_bonds_taken_from_them": 4, "ωB97M-V_charge_on_them_e": 0.32, "B3LYP-D4_bonds_to_the_centre_Å": {"H₂O": [2.064, 2.183, 2.183, 2.208]}, "ωB97M-V_chemical_potential_less_that_with_no_outer_waters_kJ_per_mol": -3.8}]}, {"species": "C₄H₅NO₄²⁻", "spin": "singlet", "most_positive_proton": {"on": "N", "ωB97M-V_charge_e": 0.29, "B3LYP-D4_bond_length_Å": 1.021}, "ωB97M-V_most_negative_donor's_charge_e": -0.79, "ωB97M-V_levels_eV": {"highest filled": -8.941, "lowest empty": 1.129}, "ωB97M-V_dipole_D": 2.37, "ωB97M-V_SMD_solvation_energy_kJ_per_mol": -837.8, "CCSD_T1_diagnostic": 0.0167, "B3LYP-D4_zero_point_energy_kJ_per_mol": 254.8, "symmetry_number": 1, "searched": {"relaxations by the learned potential": 220, "constitutions ranked by DFT": 1, "forms that DFT began to relax": 4}, "its_clusters_with_outer_waters": [{"hydrogen_bonds_given_to_the_outer_waters": 0, "hydrogen_bonds_taken_from_them": 10, "ωB97M-V_charge_on_them_e": -0.73, "ωB97M-V_chemical_potential_less_that_with_no_outer_waters_kJ_per_mol": -39.3}, {"hydrogen_bonds_given_to_the_outer_waters": 0, "hydrogen_bonds_taken_from_them": 10, "ωB97M-V_charge_on_them_e": -0.72, "ωB97M-V_chemical_potential_less_that_with_no_outer_waters_kJ_per_mol": -39.4}, {"hydrogen_bonds_given_to_the_outer_waters": 0, "hydrogen_bonds_taken_from_them": 9, "ωB97M-V_charge_on_them_e": -0.73, "ωB97M-V_chemical_potential_less_that_with_no_outer_waters_kJ_per_mol": -26.5}]}, {"species": "[Cu(C₄H₅NO₄)(H₂O)]⁻", "spin": "singlet", "coordination_number": 3, "shape": "T-shaped", "opposite_each_other": ["H₂O and amine N of C₄H₅NO₄"], "bonds_to_the_centre": [{"donor": "amine N of C₄H₅NO₄", "B3LYP-D4_lengths_Å": [1.96], "ωB97M-V_bond_orders": [0.25]}, {"donor": "carboxyl O (like atom 4) of C₄H₅NO₄", "B3LYP-D4_lengths_Å": [2.202], "ωB97M-V_bond_orders": [0.07]}, {"donor": "H₂O", "B3LYP-D4_lengths_Å": [1.981], "ωB97M-V_bond_orders": [0.17]}], "ωB97M-V_charges_e": {"Cu": 0.7, "C₄H₅NO₄": -1.8, "H₂O": 0.1}, "most_positive_proton": {"on": "O", "ωB97M-V_charge_e": 0.44, "B3LYP-D4_bond_length_Å": 0.971}, "ωB97M-V_levels_eV": {"highest filled": -8.175, "lowest empty": 0.692}, "ωB97M-V_dipole_D": 21.3, "ωB97M-V_SMD_solvation_energy_kJ_per_mol": -421.9, "CCSD_T1_diagnostic": 0.0189, "B3LYP-D4_zero_point_energy_kJ_per_mol": 327.2, "symmetry_number": 1, "searched": {"relaxations by the learned potential": 264, "constitutions ranked by DFT": 32, "forms that DFT began to relax": 9}, "other_forms": [{"form": "[Cu(C₄H₅NO₄)(H₂O)₂]⁻", "spin": "singlet", "shape": "seesaw", "donors": {"amine N of C₄H₅NO₄": 1, "carboxyl O (like atom 4) of C₄H₅NO₄": 1, "H₂O": 2}, "free_energy_above_it_with_no_outer_waters_kJ_per_mol": {"ωB97M-V": 4.7, "PBE0-D3(BJ)": 4.2, "r²SCAN-D4": 0.6, "LC-ωPBE-D3(BJ)": 8.0}}, {"form": "[Cu(C₄H₆NO₄)(OH)]⁻", "spin": "singlet", "shape": "linear", "donors": {"amine N of C₄H₆NO₄": 1, "OH": 1}, "the_ligands'_movable_protons_are_on": {"carboxyl O (like atom 2)": 1}, "free_energy_above_it_with_no_outer_waters_kJ_per_mol": {"ωB97M-V": 12.5, "PBE0-D3(BJ)": 0.1, "r²SCAN-D4": -1.9, "LC-ωPBE-D3(BJ)": 5.9}}], "B3LYP-D4_harmonic_wavenumbers_cm⁻¹": "33 38 50 68 99 109 114 139 198 265 325 341 372 403 455 521 531 564 584 594 641 717 827 858 908 943 1022 1088 1108 1187 1234 1329 1341 1353 1394 1432 1441 1560 1564 1586 1587 3022 3045 3126 3476 3539 3751 3822", "B3LYP-D4_atoms_Å": "Cu 0.000 0.000 0.000; N -1.863 -0.233 -0.561; C -2.168 -1.646 -0.892; C -1.298 -2.159 -2.043; C 0.162 -2.502 -1.723; O 0.722 -1.951 -0.722; O 0.746 -3.304 -2.496; C -2.115 -2.537 0.370; O -2.088 -3.782 0.178; O -2.154 -1.969 1.494; H -2.093 0.355 -1.367; H -2.482 0.069 0.195; H -3.218 -1.706 -1.233; H -1.284 -1.400 -2.844; H -1.766 -3.050 -2.482; O 1.678 0.684 0.800; H 1.806 1.646 0.801; H 2.486 0.312 0.410", "its_clusters_with_outer_waters": [{"hydrogen_bonds_given_to_the_outer_waters": 3, "hydrogen_bonds_taken_from_them": 8, "ωB97M-V_charge_on_them_e": -0.34, "B3LYP-D4_bonds_to_the_centre_Å": {"amine N of C₄H₅NO₄": [1.954], "carboxyl O (like atom 4) of C₄H₅NO₄": [2.557], "H₂O": [1.942]}, "ωB97M-V_chemical_potential_less_that_with_no_outer_waters_kJ_per_mol": -43.0}], "the_first_cluster's_B3LYP-D4_atoms_Å": "Cu 0.000 0.000 0.000; N -1.653 -0.415 -0.955; C -2.164 -1.777 -0.685; C -1.344 -2.809 -1.467; C 0.137 -2.835 -1.101; O 0.450 -2.516 0.077; O 0.975 -3.176 -1.990; C -2.214 -2.069 0.826; O -2.597 -3.222 1.169; O -1.906 -1.157 1.642; H -1.525 -0.288 -1.968; H -2.351 0.275 -0.667; H -3.207 -1.858 -1.035; H -1.460 -2.634 -2.545; H -1.744 -3.815 -1.266; O 1.511 0.824 0.901; H 1.271 0.984 1.861; H 2.354 0.290 0.873; O -0.598 -0.022 -3.762; H -0.281 -0.895 -4.111; H -0.984 0.435 -4.523; O 3.120 -1.407 -1.886; H 2.686 -0.604 -2.268; H 2.413 -2.094 -1.881; O 0.400 -2.451 -4.520; H 0.622 -2.785 -3.609; H 1.255 -2.335 -4.960; O -1.529 -4.021 3.609; H -0.897 -3.295 3.772; H -1.961 -3.753 2.763; O 1.819 2.833 -0.979; H 2.671 3.284 -0.880; H 1.759 2.222 -0.209; O 2.240 -2.628 2.062; H 1.657 -2.709 1.268; H 2.897 -1.965 1.770; O 0.564 1.166 3.362; H -0.335 1.412 3.041; H 0.468 0.206 3.571; O 0.106 -1.579 3.517; H -0.590 -1.456 2.831; H 0.891 -1.927 3.028; O 1.934 0.839 -2.946; H 1.867 1.562 -2.282; H 1.010 0.625 -3.209; O -1.983 1.503 2.242; H -1.947 2.059 1.450; H -2.008 0.576 1.902; O -4.094 -4.910 -0.366; H -4.832 -5.135 0.219; H -3.538 -4.285 0.163; O 3.688 -0.680 0.630; H 3.542 -0.976 -0.315; H 4.559 -0.258 0.652"}], "run_times": ["a search by a learned potential (OrbMol-v2, with a cheap continuum), with single points by B3LYP-D4 in C-PCM water in PySCF, 2 runs (3 to 16 atoms): 18 to 95 s each on 8 vCPUs (AMD EPYC).", "relaxation of the likeliest forms by B3LYP-D4 in C-PCM water, in PySCF, 2 runs (3 to 13 atoms): 17 to 305 s each on 4 vCPUs (AMD EPYC).", "a search by a learned potential (OrbMol-v2, with a cheap continuum), with single points and forces by B3LYP-D4 in C-PCM water in PySCF (13 atoms): 83 s on 8 vCPUs (AMD EPYC).", "vibrations by B3LYP-D4 in C-PCM water, in PySCF, 5 runs (3 to 14 atoms): 5 to 383 s each on 4 vCPUs (AMD EPYC).", "def2-TZVPD single points in PySCF, in four functionals in SMD water, and in ωB97M-V also in C-PCM and a vacuum, 11 runs (3 to 21 atoms): 11 to 1,225 s each on 4 vCPUs (AMD EPYC).", "a search of outer waters by a learned potential (OrbMol-v2, with a cheap continuum), 9 runs (46 to 57 atoms): 643 to 1,219 s each on 32 vCPUs (AMD EPYC, Intel Xeon).", "relaxation with outer waters by B3LYP-D4 in C-PCM water, in PySCF, 9 runs (46 to 57 atoms): 387 to 1,207 s each on 16 vCPUs (AMD EPYC, Intel Xeon).", "def2-TZVPD single points in PySCF, in three functionals in SMD water, 7 runs (46 to 50 atoms): 637 to 1,025 s each on 16 vCPUs (AMD EPYC, Intel Xeon).", "vibrations with outer waters by B3LYP-D4 in C-PCM water, in PySCF, 12 runs (49 to 54 atoms): 1,086 to 2,599 s each on 32 vCPUs (AMD EPYC, Intel Xeon).", "a search by a learned potential (OrbMol-v2, with a cheap continuum), with single points by B3LYP-D4 in C-PCM water in PySCF (14 atoms): 105 s on 16 vCPUs (AMD EPYC).", "relaxation of the likeliest forms by B3LYP-D4 in C-PCM water, in PySCF, 2 runs (14 to 24 atoms): 170 to 1,024 s each on 8 vCPUs (Intel Xeon).", "a search by a learned potential (OrbMol-v2, with a cheap continuum), with single points and forces by B3LYP-D4 in C-PCM water in PySCF (24 atoms): 697 s on 16 vCPUs (AMD EPYC).", "vibrations by B3LYP-D4 in C-PCM water, in PySCF, 3 runs (18 to 21 atoms): 259 to 507 s each on 16 vCPUs (AMD EPYC).", "def2-TZVPD single points in PySCF, in three functionals in SMD water, 2 runs (54 to 57 atoms): 800 to 1,191 s each on 32 vCPUs (AMD EPYC, Intel Xeon)."]}